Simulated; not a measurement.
{"formula": "Y5PS4", "space_group": "I4/m", "property": "Bader charges", "method": {"name": "r²SCAN, with Bader's analysis of the density", "program": "our DFT code", "known_error": "In our tests on over 100 crystals, our DFT code's and VASP's mean charges of an element differed by 0.01 e in the median, and by about 0.3 e at most, in perchlorates, where our DFT code's match a calculation with all the electrons."}, "notes": ["A Bader charge is not an oxidation state: in a salt it's usually smaller, and in an alloy it also counts how the atoms share the space.", "Our own script averages the atoms' charges, and gives any maximum of the density on a bond between two like atoms of a non-metal or metalloid to those atoms.", "Electrons between the atoms, as in an electride, count as an atom's unless the density has a maximum there."], "values": {"mean_charges_e": {"Y": 1.76, "P": -2.12, "S": -1.67}, "mean_basin_volumes_Å3": {"Y": 15.2, "P": 29.8, "S": 27.2}}, "structure": {"cell": {"a": 8.795, "c": 5.553}, "sites": [["Y", "2a", 0, 0, 0], ["Y", "8h", 0.2052, 0.4009, 0], ["P", "2b", 0, 0, 0.5], ["S", "8h", 0.0984, 0.6985, 0]], "relaxed_in": "r²SCAN", "starting_structure": "a calculated one from the Alexandria database"}, "ground_state": {"method": "r²SCAN", "program": "our DFT code", "energy_above_hull_meV_per_atom": 1, "magnetic_order": "none"}, "run_times": {"this_property": ["Our DFT code, r²SCAN single point with Bader charges (10 atoms, 384 k-points): 18 s on 4 vCPUs (AMD EPYC)."]}}